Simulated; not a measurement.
{"formula": "YNi4Zn", "space_group": "Cmmm", "property": "orbital make-up of the electronic states", "method": {"name": "r²SCAN, with Löwdin's projections of the states", "program": "our DFT code", "known_error": "In our tests on 61 crystals, our DFT code and VASP agreed within 0.05 eV on a centre and 1 point on a share nine times in ten, but another choice of orbitals often changes a share by 10 to 60% of itself, and typically moves a centre by 0.1 eV, or by 0.3 for an early metal's d and 0.7 for a metal's p."}, "notes": ["Our DFT code projects the states on free atoms' orbitals, made orthogonal by Löwdin's method, and our own script averages over energy, so counts and shares are approximate.", "A shell's centre is the mean energy of the middle 80% of its filled states, over all its element's atoms, and its marks are the means around their 10% and 90% points. Its count includes its share of the bonds, so a formally empty shell has one too.", "In our tests against measurement (in arXiv:1505.05245 and arXiv:2007.11150), r²SCAN put the d states of Zn and Cd 1.6 to 3.2 eV too high.", "Energies are from the Fermi level, and states are counted down to −12 eV, or −17 for Y 4d and Zn 3d. A shell may have gaps between its marks, so its centre is a mean and needn't be a level. Weight in a distant band can pull a mark far out, and the centre too.", "Densities of states are of both spins, and are converged to about 5%, except beside narrow peaks and in dips. Those at the Fermi level are averaged over about 0.1 eV, so beside a steep edge they take in its tail.", "The rest of the states lies in shells that aren't named, such as most elements' outer s, or in no orbital, as between the atoms. Most metals' empty p shells aren't projected on, so their neighbours' counts and shares take in part of that weight.", "The d shell of Y is wide enough to take in part of the neighbours' states, so its weight in the filled states and at the Fermi level can be too high."], "values": {"filled_shells": {"Y 4d": {"electrons_per_atom": 2.3, "centre_eV": -2.72, "lower_mark_eV": -5.5, "upper_mark_eV": -0.7}, "Ni 3d": {"electrons_per_atom": 8.9, "centre_eV": -1.74, "lower_mark_eV": -3.3, "upper_mark_eV": -0.6}, "Zn 3d": {"electrons_per_atom": 9.9, "centre_eV": -7.3, "lower_mark_eV": -7.5, "upper_mark_eV": -7.0}}, "states_at_the_fermi_level_per_eV_per_atom": 0.68, "mean_states_per_eV_per_atom_in_ranges_from_the_fermi_level": {"−1.5 to 0 eV": 1.8, "−0.3 to 0 eV": 0.81, "0 to 0.3 eV": 0.49, "0 to 1.5 eV": 0.57}, "shares_at_the_fermi_level_percent": {"Ni 3d": 72, "Y 4d": 10, "the rest": 18}, "states_at_the_fermi_level_per_eV_per_atom_of_its_element": {"Y 4d": 0.4, "Ni 3d": 0.73, "Zn 3d": 0.016}}, "structure": {"cell": {"a": 4.877, "b": 8.489, "c": 3.973}, "sites": [["Y", "2a", 0, 0, 0], ["Ni", "4f", 0.25, 0.25, 0.5], ["Ni", "4i", 0, 0.3245, 0], ["Zn", "2c", 0.5, 0, 0.5]], "relaxed_in": "r²SCAN", "starting_structure": "a guess, made by putting other elements into another crystal's structure, and relaxing or resizing it with learned potentials"}, "ground_state": {"method": "r²SCAN", "program": "our DFT code", "energy_above_hull_meV_per_atom": 0, "magnetic_order": "none"}, "notes_on_the_results": {"notes": ["Within 1.5 eV of the Fermi level the density of states, per eV and atom and averaged over about 0.1 eV, is highest (4.01) at −0.75 eV. It stays above half of that from −0.97 to −0.48 eV. Within 1.5 eV of the Fermi level it is lowest (0.35) at +0.30 eV."]}, "run_times": {"this_property": ["Our DFT code, r²SCAN single point with density of states (6 atoms, 9×9×9 k-mesh, 4,352-point k-mesh for the density of states): 17 s on 16 vCPUs (AMD EPYC)."]}}